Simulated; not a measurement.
{"formula": "SrDy2CuO5", "space_group": "Pnma", "property": "effective masses", "method": {"name": "r²SCAN without spin–orbit coupling or phonons, as the bare bands' conductivity masses, averaged over each edge's carriers at 300 K", "program": "Our DFT code and BoltzTraP2 26.3.1"}, "notes": ["A carrier's mass is the harmonic mean over directions.", "The distance to the next band is the least at one k-point, among the states within 0.1 eV of the edge.", "The masses are averaged over magnetic domains.", "Real 4f levels, which are left out, can lie within the gap, and then take the place of a band edge.", "The moments are held in their order, which a real crystal may have lost at 300 K. Another order, even of nearly the same energy, can halve or double a heavy mass.", "Values are capped at 50 mₑ. A heavier mass is only rough, and the interpolation's noise can make it far too light.", "The remaining notes are on the crystal's structure and ground state.", "Dy is calculated as trivalent, with its 4f electrons held in the core, so their moment and levels are left out. Its PAW file is pslibrary's, regenerated with an added f projector that was set by agreement with VASP.", "r²SCAN can choose the wrong magnetic order, or give one to a crystal that really has none."], "caution": "Some of these results are doubtful; see the notes after them.", "structure": {"cell": {"a": 11.986, "b": 5.598, "c": 7.086}, "sites": [["Sr", "4c", 0.0875, 0.25, 0.081], ["Dy", "4c", 0.2127, 0.25, 0.6148], ["Dy", "4c", 0.4264, 0.25, 0.8951], ["Cu", "4c", 0.3373, 0.25, 0.2812], ["O", "4c", 0.4048, 0.25, 0.5732], ["O", "8d", 0.0665, 0.5086, 0.6672], ["O", "8d", 0.224, 0.0069, 0.3493]], "relaxed_in": "r²SCAN", "starting_structure": "a measured one from the Crystallography Open Database"}, "values": {"electron_mass_mₑ": 14, "electron_masses_by_direction_mₑ": {"along b": 8.0, "along a": 12, "along c": "over 50"}, "electron_density_of_states_mass_mₑ": 12, "effective_density_of_conduction_states_at_300_K_per_cm3": 1.1e+21, "distance_to_the_next_conduction_band_of_its_spin_eV": 0.0, "hole_mass_mₑ": 14, "hole_masses_by_direction_mₑ": {"along a": 8.3, "along b": 14, "along c": 49}, "hole_density_of_states_mass_mₑ": 14, "effective_density_of_valence_states_at_300_K_per_cm3": 1.4e+21, "distance_to_the_next_valence_band_of_its_spin_eV": 0.0}, "ground_state": {"method": "r²SCAN", "program": "our DFT code", "energy_above_hull_meV_per_atom": 29, "magnetic_order_without_4f_moments": "antiferromagnetic"}, "notes_on_the_results": {"notes": ["Electrons: 7.97 mₑ along b, 12.4 along a and 140 along c, with a harmonic mean of 14.1. Their density-of-states mass, with all bands and valleys, is 12.3 mₑ. Two bands of one spin meet at the edge, to within 5 meV.", "The gap of these bands, 1.64 eV, is well under HSE06's, 3.85, but HSE06 can overstate the gaps of such compounds, so either may be the nearer.", "The magnetic cell is twice as large as the crystal's primitive cell. That folds the bands, so the next band can be the same one, brought from another wavevector.", "The remaining notes are on the crystal's structure and ground state.", "Without a U, the gap in r²SCAN of a compound with moments on an open d shell can be several times too narrow."], "on_the_method": {"known_error": "We have no test on magnets or on bands as narrow as its electrons' and holes', whose masses depend strongly on the functional, and whose real carriers often hop as small polarons."}}, "run_times": {"this_property": ["Our DFT code, r²SCAN single point with band energies, 11 runs (72 atoms, 48 k-points, spin-polarised): from 56 s (bands at 1 k-point) to 5.5 min (bands at 108 k-points) on 16 vCPUs (AMD EPYC), summing to 43 min.", "BoltzTraP2, band interpolation and Boltzmann transport (72 atoms, 32 bands, 218 irreducible k-points): 6 s on 4 vCPUs (AMD EPYC).", "Together these used 11 vCPU-hours."]}}